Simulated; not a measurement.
{"formula": "KYb2F7", "space_group": "Cmmm", "property": "effective masses", "method": {"name": "r²SCAN without spin–orbit coupling or phonons, as the bare bands' conductivity masses, averaged over each edge's carriers at 300 K", "program": "The DFT code and BoltzTraP2 26.3.1"}, "notes": ["A carrier's mass is the harmonic mean over directions.", "The distance to the next band is the least at one k-point, among the states within 0.1 eV of the edge.", "A density-of-states mass is that of one band with both spins which would hold as many carriers.", "Spin–orbit coupling on its heavy atoms can change the masses markedly.", "The moments are held in their order, which a real crystal may have lost at 300 K. Another order, even of nearly the same energy, can halve or double a heavy mass.", "Values are capped at 50 mₑ. A heavier mass is only rough, and the interpolation's noise can make it far too light.", "Coordinates of k are in the reciprocal axes of the conventional cell.", "The remaining notes are on the crystal's structure and ground state.", "A real form can lie above another if it is made at high pressure or temperature. DFT can also misrank two forms, as r²SCAN puts rutile above anatase, and hcp Co above bcc.", "r²SCAN binds trivalent Yb too weakly, by about 0.6 eV for each Yb atom beyond its usual error, and divalent YbCl₂ by 0.4, in our tests against measurement. It also puts Yb's filled 4f levels too high, which narrows the gap of a compound of divalent Yb or closes it.", "Beside the open 4f shell of trivalent Ce, Eu or Yb, the gap in r²SCAN usually opens at the 4f levels, and was 4 to 8 times too narrow in our tests on five oxides.", "With spin–orbit coupling a gap in r²SCAN is usually too narrow, so it needn't be nearer the real one than the gap without.", "r²SCAN can choose the wrong magnetic order, or give one to a crystal that really has none."], "caution": "Some of these results are doubtful; see the notes after them.", "structure": {"cell": {"a": 6.891, "b": 11.078, "c": 4.264}, "sites": [["K", "2a", 0, 0, 0], ["Yb", "4j", 0, 0.306, 0.5], ["F", "2c", 0.5, 0, 0.5], ["F", "4i", 0, 0.2907, 0], ["F", "8q", 0.1889, 0.1433, 0.5]], "relaxed_in": "r²SCAN", "starting_structure": "a measured one from the Crystallography Open Database"}, "values": {"electron_mass_mₑ": 42, "electron_masses_by_direction_mₑ": {"along c": 15, "along b": "over 50", "along a": "over 50"}, "electron_density_of_states_mass_mₑ": 25, "effective_density_of_conduction_states_at_300_K_per_cm3": 3.1e+21, "conduction_bottom_at": "zone-boundary point k = (0.5, 0.5, 0.5)", "distance_to_the_next_conduction_band_of_its_spin_eV": 0.0, "distance_to_the_conduction_bottom_of_the_other_spin_eV": 4.58, "hole_mass_mₑ": 16, "hole_masses_by_direction_mₑ": {"along c": 7.1, "along b": 36, "along a": 40}, "hole_density_of_states_mass_mₑ": 7.4, "effective_density_of_valence_states_at_300_K_per_cm3": 5e+20, "valence_top_at": "zone-boundary point k = (0, 1, 0)", "distance_to_the_next_valence_band_of_its_spin_eV": 0.0, "distance_to_the_valence_top_of_the_other_spin_eV": 1.01}, "ground_state": {"method": "r²SCAN", "program": "dft", "energy_above_hull_meV_per_atom": 41, "magnetic_order": "ferromagnetic", "kind_of_order_is_decided_in_this_method": false}, "notes_on_the_results": {"notes": ["Electrons, whose edge lies at the zone-boundary point k = (0.5, 0.5, 0.5): 15.3 mₑ along c, 280 along b and 360 along a, with a harmonic mean of 41.8. Their density-of-states mass, that of one band with both spins which would hold as many carriers as all their valleys do, is 24.7 mₑ. At the edge's own wavevector, the next band of its spin lies 0.02 eV higher. Among the states within 0.1 eV of the edge, that vertical distance falls to zero. The other spin's edge lies about 4.58 eV higher.", "The gap of these bands, 1.01 eV, is well under HSE06's, 6.51, so their edges may be other states than the real ones, or have other shapes.", "The remaining notes are on the crystal's structure and ground state.", "The crystal's relaxation began in space group P2 with 10 atoms in the primitive cell, and ended within 0.03 Å of the higher symmetry of space group Cmmm.", "The crystal lies 41 meV per atom above another structure of this formula, one built by analogy with a form of KTm₂F₇, in space group C2/m, which is not calculated here and has a learned potentials' estimate. Such an estimate is often off by about 20 meV per atom. The estimate rests on a structure that a learned potential relaxed, and DFT didn't.", "One compound that might be among its lowest competing phases, KYbF₄ (space group P3_2, with 108 atoms in its primitive cell), went uncalculated, so the energy above the hull may be too low.", "The magnetic order is undecided, since the lowest states are too close to rank with confidence."], "on_the_method": {"known_error": "We have no test on magnets or on bands as narrow as its electrons' and holes', whose masses depend strongly on the functional, and whose real carriers often hop as small polarons."}}, "run_times": {"this_property": ["r²SCAN single point with band energies, 4 runs (10 atoms, 240 k-points, spin-polarised): from 83 s (bands at 152 k-points) to 1.8 min (bands at 320 k-points) on 16 vCPUs (AMD EPYC), summing to 6.1 min.", "BoltzTraP2, band interpolation and Boltzmann transport (10 atoms, 8 bands, 207 irreducible k-points): 6 s on 4 vCPUs (AMD EPYC).", "Together these used 98 vCPU-minutes."]}}